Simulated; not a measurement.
{"formula": "Pt3Ga", "space_group": "I4/mcm", "property": "surface energy and work function", "of": {"face": "(0 0 1)", "termination": "half a plane of Pt, with PtGa at 1.98 Å beneath it as cut"}, "method": {"name": "r²SCAN on a slab", "program": "dft", "known_error": "In our r²SCAN tests, work functions were 0.2 eV too low on average and up to 0.7 (37 faces of 16 crystals), and five elements' mean surface energies within 21% of measurement; compounds' are untested."}, "notes": ["The surface stress is rough: in our test on one face of a metal, it went from 0.8 to 1.9 N/m with the mesh and the thickness.", "The cut leaves half of one plane on each side, and a face that ends in a whole plane can have very different values.", "The cut breaks 39.7 Pt–Pt (2.79 to 2.80 Å) and 26.5 Pt–Ga (2.55 to 3.02 Å) bonds per nm², for the two new faces together.", "The slab is bare and stoichiometric. A learned potential (PET-OMat) chose its cut and starting positions, from which r²SCAN relaxed it. A reconstruction may have been missed, and no other thickness was tried.", "The values leave out spin–orbit coupling.", "The remaining notes are on the crystal's structure and ground state.", "A measured crystal that otherwise matches it is reported with a distortion to a lower symmetry, which the calculated one lacks."], "values": {"surface_energy_J_per_m2": 2.11, "work_function_eV": 4.98, "tensile_surface_stress_averaged_over_directions_N_per_m": 1.5, "outer_atoms_move_out_from_slab_middle_A": {"Pt": -0.32}}, "structure": {"cell": {"a": 5.495, "c": 7.935}, "sites": [["Pt", "4a", 0, 0, 0.25], ["Pt", "8h", 0.2063, 0.7063, 0], ["Ga", "4b", 0, 0.5, 0.25]], "relaxed_in": "r²SCAN", "starting_structure": "a calculated one from the Materials Project", "slab": {"atoms": 24, "thickness_A": 11.9, "surface_cell": {"a": 5.49, "b": 5.49, "gamma": 90.0}}}, "ground_state": {"method": "r²SCAN", "program": "dft", "energy_above_hull_meV_per_atom": 0, "magnetic_order": "none"}, "notes_on_the_results": {"notes": ["Another cut of this face gives 1.87 J/m², as the mean of its two sides."]}, "run_times": {"this_property": ["The learned potential PET-OMat, first guess at the structure, which DFT may not use (8 atoms): 10 s on 4 vCPUs (AMD EPYC).", "The learned potential PET-OMat, screening and relaxations of candidate slabs, 3 runs (at most 112 atoms): from 30 s (1 face) to 3.5 min (12 faces) on 16 vCPUs (AMD EPYC), summing to 4.8 min.", "r²SCAN relaxation in a fixed cell, 5 runs (24 atoms, 49 k-points, cell with vacuum, 5 steps): 20 to 38 s each on 16 vCPUs, summing to 2.4 min.", "r²SCAN single point, 5 runs (24 atoms, 100 k-points, cell with vacuum): 34 to 74 s each on 16 vCPUs, summing to 4.7 min.", "r²SCAN single point, 3 runs (8 atoms): from 2.2 min (1,500 k-points) to 2.7 min (1,700 k-points) on 4 vCPUs (Intel Xeon), summing to 7.4 min.", "Together these used 3.7 vCPU-hours.", "These runs were for 5 cuts of its faces together."]}}